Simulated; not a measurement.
{"material": "amorphous SiO₂/largely crystalline HfO₂ with an oxide layer of 50% Ba and 50% Dy", "family": "dipole layers between amorphous silica and largely crystalline hafnia", "design": {"dopant": "Dy", "codopant": "Ba", "share": 50}, "added_cations_1e14_per_cm2": {"Ba": 3.63, "Dy": 3.63}, "method": "Learned potentials made this structure. NEP89 quenched the two films, and PET-MAD relaxed them, and then, with every mass set to 25 u, melted the middle of the stack at 5000 K, held it at 3200 K for 4.5 ps, cooled it to 1400 K in 9 ps and then to 100 K, and relaxed it. r²SCAN in our DFT code at 500 eV (PAW, Γ point, dipole correction) then relaxed it for up to 12 steps, towards 0.12 eV/Å. Atoms tagged 0 stayed where the potentials put them, and those tagged 2 moved as one body. The undoped stacks' and crystalline oxides' values were calculated beforehand in our DFT code, with the same PAW files. A threshold shift is the vacuum step of a blank, which is the same stack with a layer of HfO₂, less this stack's. The learned potential is poor for open 4f shells, so it melted Y in place of Dy, and only the DFT relaxation tells the two apart. There Dy is trivalent, with its 4f electrons held in the core, so their levels are left out of the gap.", "check_against_measurements": "This method missed its check: for six elements, differences between mean shifts were 0.32 V off, where 0.25 was allowed and predicting no change gives 0.44. That supports a large change's direction, and not its size. The other quantities are unchecked. No measured shift was compared for Ba. Measured with Dy alone, in other stacks: about −0.25 V from a 1 nm cap, of which an unknown share reached the interface (Van Elshocht et al., Journal of Vacuum Science and Technology B 27, 209, 2009).", "limits": "There is no silicon channel, gate metal or fixed charge, and the layer was put at the interface by hand. The potentials have no explicit long-range electrostatics. PET-MAD's energies favour large dipoles more than r²SCAN's do, so it probably exaggerates differences between layers. The slab's free faces can set its gap. The melt's height is fixed by an assumed volume for each oxide, which the added thickness mostly repeats.", "note": "This is one small glass. Its step scatters from glass to glass by 0.6 to 1.2 V, depending on the layer, so only the mean of many is a prediction. A state's shares are as our DFT code divides it among the atoms, and another division would give other shares.", "caution": "Some of these results are doubtful; see the notes after them.", "zero_of_the_shifts": "The blank only adds HfO₂ to HfO₂, which should shift nothing, yet its vacuum step lies 0.26 ± 0.05 V from that of the stack with no layer, for an unknown cause. So the zero of these shifts is unsure by about that much, and those from the blank were mostly more negative than the measured ones.", "threshold_shift_of_all_cells_V": {"mean": -0.98, "standard_error": 0.08, "cells": 128, "mean_from_the_stack_with_no_layer": -0.715}, "r2SCAN": {"vacuum_step_hafnia_less_silica_eV": -1.017, "slab_gap_eV": 4.367, "highest_filled_state_shares": {"O": 0.94, "Si": 0.0, "Hf": 0.02, "Ba": 0.02, "Dy": 0.02}, "lowest_empty_state_shares": {"O": 0.45, "Si": 0.0, "Hf": 0.53, "Ba": 0.01, "Dy": 0.01}, "threshold_shift_V": -0.927, "largest_force_left_eV_per_angstrom": 0.57, "dopants": {"Ba": {"effective_coordination_number": 5.82, "oxygen_bond_angstrom": 2.763, "share_of_its_oxygens_on_Si": 0.55, "share_of_its_oxygens_on_Hf": 0.45}, "Dy": {"effective_coordination_number": 5.52, "oxygen_bond_angstrom": 2.278, "share_of_its_oxygens_on_Si": 0.4, "share_of_its_oxygens_on_Hf": 0.6}}, "Si_O_Si_bridges": 42, "oxygens_on_one_Si": 12, "O_O_bonds": 0}, "structure_from_the_learned_potentials": {"cell_angstrom": [10.5, 10.5, 30.0], "elements": "O O O O O Si Si O Si Si Si Si O O O O O O Si O O O Si O Si Si O Si Si O O O O O O Si O O O O Si O O O O Si Si Si O O O Si Si Si O O O O O O O Si O O O Si O O Si Si O O Hf Hf O Hf Hf O Hf O O O O O Hf O O O O Hf O O Hf Hf Hf Hf Hf O Hf O O Hf Hf O O O O O O O O Hf O O Hf O Hf O O O O O Hf O O Hf O O O O O Hf O O O O Hf O Hf O O O Hf O O O Ba Dy O O O O Ba Dy Ba O O Dy O Dy Ba O", "tags": "111000101010110100111100010011000101110011101011010100111101110001110000212121122211121111122121111122212111222222222221211111122122211121121222111111111111111111", "positions_angstrom": [[7.197, 0.767, 9.723], [1.046, 8.035, 9.657], [10.465, 8.47, 12.573], [3.056, 2.138, 5.545], [9.836, 2.84, 7.838], [6.588, 8.017, 8.794], [5.4, 5.522, 13.875], [6.633, 6.939, 7.59], [2.65, 8.225, 9.526], [5.746, 5.693, 7.102], [7.423, 3.869, 12.554], [9.728, 3.36, 6.283], [9.126, 9.888, 10.79], [2.675, 0.386, 11.459], [7.892, 8.933, 8.64], [1.806, 2.837, 11.873], [4.562, 0.267, 6.712], [6.863, 2.815, 7.778], [7.859, 6.495, 11.036], [3.947, 1.174, 13.787], [7.3, 2.346, 11.879], [6.593, 7.102, 10.141], [1.737, 2.535, 6.378], [1.404, 1.349, 7.455], [3.181, 6.99, 6.958], [0.233, 6.657, 10.0], [0.522, 5.616, 8.787], [4.098, 9.515, 7.579], [9.679, 9.91, 12.307], [4.628, 6.626, 12.883], [2.936, 9.624, 8.73], [5.341, 8.984, 8.468], [10.031, 4.957, 6.408], [0.289, 0.61, 12.413], [1.696, 6.51, 6.557], [1.348, 1.406, 11.41], [4.188, 9.284, 12.997], [2.26, 7.525, 13.301], [3.284, 7.019, 8.592], [5.412, 4.876, 8.464], [3.973, 0.343, 12.448], [0.647, 1.502, 9.929], [7.842, 7.298, 12.379], [1.871, 3.975, 7.147], [7.988, 4.877, 11.361], [6.883, 3.196, 6.183], [0.749, 7.069, 12.893], [3.362, 7.287, 17.267], [3.531, 8.483, 6.456], [3.936, 9.807, 18.814], [0.426, 2.668, 5.423], [3.657, 7.849, 12.532], [5.512, 3.273, 8.578], [0.095, 1.511, 8.41], [9.16, 6.832, 10.1], [5.889, 4.476, 12.687], [0.857, 6.193, 11.474], [0.03, 6.383, 14.141], [6.562, 4.777, 6.053], [5.357, 0.609, 11.601], [8.585, 9.942, 13.464], [8.432, 10.248, 9.388], [9.449, 0.382, 8.312], [4.343, 6.039, 6.378], [8.344, 2.953, 5.575], [6.365, 1.588, 10.82], [5.458, 2.772, 10.102], [3.375, 7.907, 10.936], [0.892, 5.282, 7.248], [4.426, 1.811, 6.336], [4.299, 2.592, 7.759], [5.72, 2.302, 5.488], [7.299, 1.932, 24.147], [0.189, 3.304, 20.339], [2.046, 0.788, 24.567], [0.1, 8.328, 20.307], [3.798, 1.938, 24.147], [9.042, 2.002, 20.888], [9.129, 0.69, 19.394], [2.043, 6.042, 24.575], [0.296, 3.191, 22.568], [9.046, 8.481, 24.516], [7.588, 9.682, 18.761], [10.144, 4.224, 18.599], [3.792, 3.056, 20.49], [5.551, 0.788, 24.57], [5.561, 1.968, 20.308], [5.526, 7.14, 20.688], [10.227, 8.591, 15.771], [7.287, 3.072, 20.463], [9.024, 0.733, 16.853], [0.294, 5.717, 22.76], [3.794, 7.192, 24.144], [2.038, 0.253, 18.677], [9.047, 9.849, 23.038], [5.449, 5.593, 19.274], [7.196, 8.353, 20.382], [1.988, 4.121, 20.903], [8.953, 5.786, 19.049], [8.869, 7.187, 20.561], [9.044, 6.04, 24.577], [0.295, 1.934, 24.147], [5.548, 9.853, 23.042], [5.622, 9.674, 20.874], [5.546, 6.044, 24.574], [10.464, 9.607, 18.677], [7.409, 8.735, 15.903], [0.242, 6.928, 18.871], [7.299, 0.466, 22.749], [5.546, 3.23, 24.522], [9.047, 3.226, 24.53], [2.045, 9.855, 23.038], [2.043, 8.483, 24.51], [0.295, 8.443, 22.557], [7.297, 7.189, 24.146], [0.295, 0.47, 22.752], [9.046, 4.599, 23.055], [7.306, 3.189, 22.568], [5.542, 8.484, 24.516], [8.762, 6.273, 16.932], [3.797, 8.444, 22.558], [9.085, 4.531, 20.917], [6.536, 6.954, 16.627], [0.427, 1.595, 19.219], [2.854, 1.459, 19.992], [8.944, 9.373, 17.055], [3.808, 7.033, 18.863], [7.301, 8.438, 22.56], [3.795, 5.716, 22.761], [1.993, 9.136, 20.654], [3.8, 0.47, 22.754], [5.546, 4.604, 23.052], [2.048, 3.229, 24.522], [4.354, 4.672, 14.707], [7.633, 1.89, 18.808], [7.268, 4.543, 19.071], [0.294, 7.191, 24.144], [5.532, 4.418, 20.97], [3.989, 8.518, 20.346], [9.045, 0.783, 24.568], [9.066, 9.701, 20.895], [7.298, 5.716, 22.76], [2.043, 4.602, 23.051], [3.798, 3.192, 22.565], [5.588, 2.014, 16.753], [4.724, 7.786, 16.521], [1.933, 10.25, 15.11], [5.715, 0.708, 18.552], [8.018, 3.585, 13.992], [6.973, 7.088, 18.668], [5.678, 5.232, 17.169], [2.166, 8.387, 17.082], [6.562, 0.871, 14.495], [4.138, 3.711, 16.644], [8.186, 3.383, 16.644], [4.045, 4.108, 18.827], [2.673, 5.892, 16.744], [8.62, 7.736, 14.248], [6.613, 6.269, 14.674], [0.602, 6.723, 16.616], [3.378, 4.498, 11.356], [2.43, 1.172, 17.058]]}, "structure_after_r2SCAN": {"cell_angstrom": [10.5, 10.5, 30.0], "elements": "O O O O O Si Si O Si Si Si Si O O O O O O Si O O O Si O Si Si O Si Si O O O O O O Si O O O O Si O O O O Si Si Si O O O Si Si Si O O O O O O O Si O O O Si O O Si Si O O Hf Hf O Hf Hf O Hf O O O O O Hf O O O O Hf O O Hf Hf Hf Hf Hf O Hf O O Hf Hf O O O O O O O O Hf O O Hf O Hf O O O O O Hf O O Hf O O O O O Hf O O O O Hf O Hf O O O Hf O O O Ba Dy O O O O Ba Dy Ba O O Dy O Dy Ba O", "tags": "111000101010110100111100010011000101110011101011010100111101110001110000212121122211121111122121111122212111222222222221211111122122211121121222111111111111111111", "positions_angstrom": [[7.312, 0.812, 9.865], [1.057, 8.01, 9.669], [10.538, 8.648, 12.64], [3.056, 2.138, 5.545], [9.836, 2.84, 7.838], [6.588, 8.017, 8.794], [5.473, 6.059, 13.836], [6.633, 6.939, 7.59], [2.65, 8.23, 9.515], [5.746, 5.693, 7.102], [7.364, 4.089, 12.515], [9.728, 3.36, 6.283], [9.262, 9.846, 10.709], [2.689, 0.936, 11.278], [7.892, 8.933, 8.64], [1.286, 3.086, 12.093], [4.562, 0.267, 6.712], [6.863, 2.815, 7.778], [7.902, 6.549, 10.999], [3.965, 1.77, 13.485], [7.063, 2.511, 12.002], [6.599, 7.183, 10.189], [1.737, 2.535, 6.378], [1.404, 1.349, 7.455], [3.181, 6.99, 6.958], [0.209, 6.654, 9.999], [0.522, 5.616, 8.787], [4.098, 9.515, 7.579], [9.697, 9.997, 12.235], [4.822, 7.27, 12.94], [2.936, 9.624, 8.73], [5.341, 8.984, 8.468], [10.031, 4.957, 6.408], [0.302, 0.679, 12.383], [1.696, 6.51, 6.557], [1.202, 1.666, 11.41], [3.634, 9.683, 13.045], [2.276, 7.416, 13.21], [3.284, 7.019, 8.592], [5.412, 4.876, 8.464], [3.894, 0.674, 12.339], [0.549, 1.673, 9.931], [8.07, 7.256, 12.391], [1.871, 3.975, 7.147], [7.962, 4.907, 11.224], [6.883, 3.196, 6.183], [0.688, 7.184, 12.929], [3.21, 8.052, 17.09], [3.531, 8.483, 6.456], [3.652, 10.728, 18.68], [0.426, 2.668, 5.423], [3.552, 8.141, 12.541], [5.512, 3.273, 8.578], [0.095, 1.511, 8.41], [9.135, 6.861, 9.98], [5.958, 4.951, 12.715], [0.668, 6.258, 11.549], [-0.017, 6.703, 14.286], [6.562, 4.777, 6.053], [5.346, 0.543, 11.561], [8.507, 10.118, 13.278], [8.454, 10.236, 9.39], [9.449, 0.382, 8.312], [4.343, 6.039, 6.378], [8.344, 2.953, 5.575], [6.345, 1.613, 10.862], [5.444, 2.735, 10.082], [3.385, 8.133, 10.936], [0.892, 5.282, 7.248], [4.426, 1.811, 6.336], [4.299, 2.592, 7.759], [5.72, 2.302, 5.488], [7.054, 2.896, 24.027], [-0.023, 4.225, 20.214], [1.801, 1.753, 24.447], [-0.139, 9.254, 20.217], [3.554, 2.903, 24.027], [8.815, 2.917, 20.772], [8.897, 1.589, 19.292], [1.798, 7.006, 24.455], [0.051, 4.156, 22.448], [8.801, 9.446, 24.396], [7.385, 10.553, 18.622], [10.006, 5.19, 18.482], [3.547, 3.978, 20.401], [5.306, 1.752, 24.45], [5.314, 2.89, 20.178], [5.291, 8.067, 20.577], [10.052, 9.209, 15.721], [7.046, 3.964, 20.353], [8.715, 1.441, 16.503], [0.049, 6.682, 22.64], [3.549, 8.156, 24.025], [1.762, 1.191, 18.565], [8.802, 10.814, 22.918], [5.209, 6.49, 19.188], [6.953, 9.265, 20.273], [1.748, 5.075, 20.792], [8.724, 6.677, 18.983], [8.622, 8.116, 20.465], [8.799, 7.004, 24.458], [0.05, 2.899, 24.028], [5.303, 10.817, 22.922], [5.378, 10.606, 20.71], [5.301, 7.008, 24.454], [10.257, 10.526, 18.554], [7.274, 9.404, 15.765], [-0.003, 7.854, 18.794], [7.054, 1.431, 22.63], [5.301, 4.195, 24.402], [8.802, 4.191, 24.41], [1.8, 10.82, 22.918], [1.798, 9.448, 24.39], [0.05, 9.408, 22.438], [7.052, 8.153, 24.027], [0.05, 1.434, 22.632], [8.801, 5.563, 22.935], [7.061, 4.154, 22.449], [5.297, 9.449, 24.396], [8.543, 7.049, 16.842], [3.552, 9.408, 22.438], [8.878, 5.454, 20.786], [6.374, 7.709, 16.551], [0.149, 2.534, 19.041], [2.561, 2.425, 19.86], [8.773, 10.126, 16.935], [3.623, 7.938, 18.71], [7.056, 9.403, 22.44], [3.55, 6.681, 22.642], [1.752, 10.068, 20.528], [3.555, 1.434, 22.634], [5.301, 5.569, 22.932], [1.803, 4.194, 24.402], [4.316, 5.245, 14.589], [7.416, 2.77, 18.685], [7.045, 5.435, 18.985], [0.049, 8.155, 24.024], [5.299, 5.335, 20.866], [3.742, 9.443, 20.202], [8.8, 1.748, 24.448], [8.833, 10.629, 20.78], [7.053, 6.68, 22.641], [1.798, 5.567, 22.931], [3.553, 4.156, 22.445], [5.333, 2.842, 16.723], [4.559, 8.537, 16.317], [1.7, 10.925, 14.991], [5.498, 1.561, 18.474], [7.999, 3.844, 13.942], [6.756, 7.971, 18.556], [5.441, 6.041, 17.112], [1.978, 9.079, 16.864], [6.656, 1.332, 14.478], [3.906, 4.523, 16.627], [7.884, 4.212, 16.515], [3.781, 5.041, 18.763], [2.565, 6.608, 16.65], [8.572, 8.093, 14.273], [6.655, 6.72, 14.733], [0.454, 7.372, 16.629], [3.298, 4.314, 12.241], [2.136, 1.996, 16.892]]}, "notes_on_the_results": {"known_limit": "Where our DFT code holds a lanthanide's 4f shell in the core, it uses pslibrary's PAW files with an added f projector. That projector was set by agreement with VASP, so a repeat in VASP isn't wholly independent. "}, "run_times": ["melt and quench of 2 cells with the learned potential PET-MAD, 64 runs (162 atoms): 2,044 to 5,319 s each on 4 vCPUs (AMD EPYC, Intel Xeon).", "r²SCAN relaxation in our DFT code, 128 runs (162 atoms): 120 to 1,355 s each on 16 vCPUs (AMD EPYC, Intel Xeon).", "HSE06 single point in our DFT code, 4 runs (162 atoms): 487 to 841 s each on 16 vCPUs (AMD EPYC)."]}